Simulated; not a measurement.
{"formula": "CdNiPuO6", "space_group": "C2/c", "property": "relaxed structure and formation energy", "method": {"name": "r²SCAN+U (U = 2.4 eV on Ni)", "program": "dft", "known_error": "On oxides and halides with a U in our tests, it missed measured formation enthalpies by 0.03 eV per atom and volumes by 1% on average."}, "notes": ["A learned potential took the relaxation's first steps, and DFT finished it. No distortion of lower symmetry was looked for, except any that an order of spins or orbitals brings, so the crystal may be unstable against one.", "The values with spin–orbit coupling rest on a further run, with no atom moved and the spins started along c. All the others leave it out. With Pa to Cm we haven't tested the coupling's effect on the formation energy against measurement, and it can differ much between functionals and between programs.", "The hull is built from a list of measured and predicted phases of these elements, in the same method. Most of those were relaxed by a learned potential and then loosely by DFT, which in a few left the potential's cell as it was.", "The energies of the metals with a U, and of O₂, F₂ and Cl₂, each have a shift that is fitted to measured formation enthalpies.", "The density takes Pu's mass number as 244.", "A label such as O1 counts that element's sites, in the structure's order.", "Our list of phases has no other structure of this formula, so none was compared.", "A partly filled 5f shell has several states in r²SCAN, and a calculation can end in one that is up to 0.1 eV per atom above the lowest, with another gap and another ranking of the magnetic orders. An order of the 5f electrons can distort a crystal far more here than it really does: in our tests it strained a cubic one by 3.5%.", "The moments on plutonium are the spins alone, without the orbital moment, which opposes the spin and is usually as large or larger. The real moments on plutonium, and their order, may be quite different, or they may vanish.", "Plutonium has no stable isotope, so this crystal is radioactive.", "With spin–orbit coupling a gap in r²SCAN+U is usually too narrow, so it needn't be nearer the real one than the gap without.", "r²SCAN+U can choose the wrong magnetic order, or give one to a crystal that really has none."], "caution": "Some of these results are doubtful; see the notes after them.", "values": {"formation_energy_eV_per_atom": -1.744, "energy_above_hull_meV_per_atom": 77, "band_gap_eV": 0.92, "gap_is_direct": false, "least_direct_gap_eV": 0.98, "density_g_per_cm3": 7.53, "volume_Å3_per_atom": 12.53, "magnetic_order": "antiferromagnetic", "kind_of_order_is_decided_in_this_method": true, "net_moment_μB_per_formula_unit": 0.0, "formation_energy_with_spin_orbit_eV_per_atom": -1.816, "band_gap_with_spin_orbit_eV": 0.8, "dimensions_of_bonding": 3, "is_polar": false, "nearest_neighbours_Å": {"Ni–O": 1.88, "Pu–O": 1.94, "Cd–O": 2.26}, "neighbours": {"Cd": "6 O (2 at 2.26, 2 at 2.28 and 2 at 2.34 Å) [CdO₆ octahedron, angles 87 to 93°]", "Ni": "6 O (2 at 1.88, 2 at 1.91 and 2 at 2.12 Å) [NiO₆ octahedron, uneven bonds, angles 83 to 94°]", "Pu": "6 O (2 at 1.94, 2 at 1.99 and 2 at 2.08 Å) [PuO₆ octahedron, angles 80 to 94°]", "O1": "1 Ni at 1.91 Å, 1 Pu at 1.99 Å and 1 Cd at 2.34 Å", "O2": "1 Pu at 1.94 Å, 1 Ni at 2.12 Å and 1 Cd at 2.28 Å", "O3": "1 Ni at 1.88 Å, 1 Pu at 2.08 Å and 1 Cd at 2.26 Å"}, "shortest_distances_of_other_pairs_Å": {"Ni–Pu": 2.94, "Cd–Ni": 3.73, "Cd–Pu": 3.82}, "lowest_mixture_of_other_formulas": [{"formula": "CdPuO4", "space_group": "Cmmm", "share_of_atoms": 0.667, "formation_energy_eV_per_atom": -2.314, "structure_is_by_analogy": true}, {"formula": "Ni7O8", "space_group": "Fm-3m", "share_of_atoms": 0.238, "formation_energy_eV_per_atom": -1.166, "structure_is_from": "our own calculations"}, {"formula": "O2", "share_of_atoms": 0.095}], "energy_above_that_mixture_meV_per_atom": 77}, "structure": {"cell": {"a": 5.31, "b": 8.715, "c": 9.748, "beta": 91.54}, "sites": [["Cd", "4a", 0, 0, 0], ["Ni", "4e", 0, 0.3238, 0.25], ["Pu", "4e", 0, 0.6612, 0.25], ["O", "8f", 0.134, 0.4863, 0.3615], ["O", "8f", 0.1663, 0.1846, 0.8638], ["O", "8f", 0.1669, 0.1735, 0.3564]], "relaxed_in": "r²SCAN+U (U = 2.4 eV on Ni)", "before_relaxation": {"source": "a calculated one from the Alexandria database", "space_group": "P-31c", "cell": {"a": 5.308, "c": 9.743}, "sites": [["Cd", "2b", 0, 0, 0], ["Ni", "2c", "1/3", "2/3", 0.25], ["Pu", "2d", "2/3", "1/3", 0.25], ["O", "12i", 0.0112, 0.3625, 0.6386]]}}, "notes_on_the_results": {"notes": ["The crystal's relaxation began in space group P-31c with 18 atoms in the primitive cell, and didn't keep that symmetry.", "Through its 6 O, Cd shares corners with 6 Ni and 6 Pu. Through its 6 O, Ni shares edges with 3 Pu, and corners with 6 Cd. Through its 6 O, Pu shares edges with 3 Ni, and corners with 6 Cd.", "The formation energy is relative to hcp Cd, Ni's fitted energy, distorted δ-Pu (not its usual form, antiferromagnetic in r²SCAN, unlike the real metal) and O₂'s fitted energy.", "The starting structure's symmetry leaves electrons in a partly filled degenerate level, so strains that split it were tried too, and led to this state.", "Occupations of the d shells' natural orbitals, out of 1 for each spin, with U = 2.4 eV on Ni: Ni, majority 0.99 × 4, 0.62 and minority 0.99 × 2, 0.98, 0.37, 0.23.", "The electrons with a U may settle in several states, and this is the lowest that a search found in this cell.", "The band gap is indirect, from a point near k = (0.39, 0, −0.27) to Γ. The least direct gap lies at a point near k = (0.33, 0, −0.33). r²SCAN puts the filled 5f levels of plutonium too high and the empty ones too low, so the real gap may be much wider than r²SCAN's, as it was by 1.5 to 2 eV in our tests of three dioxides. Here k is in the reciprocal axes of the conventional cell."]}, "run_times": {"relaxation_and_ground_state": ["The learned potential PET-OMat, first guess at the structure, which DFT may not use (18 atoms): 10 s on 4 vCPUs (Intel Xeon).", "r²SCAN+U single point, 29 runs (18 atoms): from 21 s (108 k-points, light settings) to 1.9 min (48 k-points, spin-polarised) on 4 vCPUs, summing to 29 min.", "r²SCAN+U single point, 85 runs (spin-polarised): from 13 s (18 atoms, 75 k-points, light settings) to 8.2 min (36 atoms, 48 k-points, light settings) on 16 vCPUs, summing to 2.0 h.", "r²SCAN+U search for the lowest filling of the orbitals, 4 runs (18 atoms, 12 k-points, spin-polarised, light settings): 38 s to 3.1 min each on 4 vCPUs (Intel Xeon), summing to 5.4 min.", "r²SCAN+U relaxation, 10 runs (spin-polarised): from 94 s (18 atoms, 160 k-points, 2 steps) to 12 min (36 atoms, 90 k-points, 10 steps) on 16 vCPUs, summing to 47 min.", "r²SCAN+U single point with band energies, 3 runs (18 atoms, spin-polarised): from 53 s (60 k-points, bands at 13 k-points) to 2.9 min (180 k-points, bands at 146 k-points) on 16 vCPUs (Intel Xeon), summing to 5.7 min.", "r²SCAN+U+SOC single point with band energies, 2 runs (18 atoms, 60 k-points): 4.6 min (bands at 13 k-points) and 9.4 min (with a search for the band edges over many further k-points) on 16 vCPUs.", "Together these used 53 vCPU-hours."]}}